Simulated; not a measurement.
{"material": "Pnma YScO₃(100) on P4₂/mnm RuO₂(100)", "what": "A dielectric film's permittivity, and the inverse capacitance of its ideal interface, calculated in r²SCAN+rVV10", "check_against_measurements": "The interface capacitance from this method failed its check against measurements, so it is only an ideal, abrupt interface's and shouldn't be taken for a real device's. On six measured capacitors it did worse than guessing, being about 60 m²/F too low for two of amorphous Al₂O₃, for which sapphire stood in, and from 7 too low to 9 too high for the others. The permittivities were far better than guessing, but also missed the bars that were set beforehand: the static one through a few crystals with soft modes, and the electronic one narrowly.", "cell": {"method": "Both lattices are from r²SCAN+rVV10 in VASP, and the electrode is strained to fit the film. This is the pair's smallest fit, whose faces needn't be those that would grow. The learned potential PET-MAD, with D3's dispersion, relaxed 32 placings and chose the endings and how the two lie. r²SCAN+rVV10 in our DFT code then relaxed the stack to 0.01 eV/Å, within any symmetry that it nearly had, and with the electrode's last 3 Å held where that potential left it. The DFT runs have no spin. It wasn't searched for unstable modes, and nothing tests whether the two would react.", "film": {"bulk_lattice_lengths_A": [5.715, 7.888, 5.417], "atoms": 90, "thickness_between_outer_atoms_A": 24.9, "plane_at_the_interface_before_relaxing": "2 O"}, "electrode": {"bulk_lattice_lengths_A": [4.469, 4.469, 3.11], "atoms": 54, "thickness_between_outer_atoms_A": 12.8, "plane_at_the_interface_before_relaxing": "3 O", "strain_in_the_plane": "+3.2% and −0.7%"}, "shortest_distance_across": "1.91 Å, from the electrode's Ru to the film's O"}, "definitions": "The permittivity is along the film's normal. For a film of thickness t, 1/C per area is t/(ε ε₀) plus this one interface's inverse capacitance, and a capacitor's other interface adds its own. t counts from where the film would begin if all its atoms had the density of its middle, and each Å by which that plane is moved into the film adds 11.29/ε m²/F. A negative value only means that the film acts thinner than t. The added oxide thickness is the same quantity in Å of SiO₂. The electrode's imperfect screening is included. A small part of that, the Fermi level's rise within its bands, was worked out from its levels outside the program. Here t counts from 0.26 Å above the electrode's highest atom. Our DFT code's own output counts t from the input's dielectric_boundary, midway between the two sides, and lacks that small part, so it prints another value.", "with_relaxed_ions": {"method": "r²SCAN+rVV10, on 5×4 k-points with 0.15 eV of Gaussian smearing. A charged sheet over the film draws in 3×10¹² electrons per cm², and the values come from a straight line through the potential's change in the film. The ions relax in its field, at 0 K, with the film free along its normal and in shear but clamped in its plane. Constant forces cancel those that the first relaxation left.", "program": "Our DFT code (PAW, 500 eV)", "known_error": "The permittivity was a median of 4% from measurements at room temperature, on 39 crystals, but four of the five measured above 30 came out 18 to 110% too high. The inverse capacitance failed its check, and in trials on about 40 stacks a thicker film, a tighter relaxation or an electrode's finer k-mesh moved it by up to 0.8 m²/F, but for one that then fell into another structure.", "errors_from_the_lines_bend_and_any_leak_alone": {"permittivity": 0.07, "inverse_capacitance_m2_per_F": 0.02}, "static_permittivity": 20.2, "inverse_interface_capacitance_m2_per_F": 0.7, "added_oxide_thickness_A": 0.2}, "with_frozen_ions": {"method": "r²SCAN+rVV10, on 5×4 k-points with 0.15 eV of Gaussian smearing. A charged sheet over the film draws in 3×10¹² electrons per cm², and the values come from a straight line through the potential's change in the film. The ions are frozen.", "program": "Our DFT code (PAW, 500 eV)", "known_error": "The permittivity was 5% too high on average, against 36 measured crystals. This inverse capacitance wasn't compared with measurements. A k-mesh twice as fine moved it by up to 0.3 m²/F on ten electrodes. VASP repeated it within 0.5 on five of the six stacks that had a value in both codes.", "errors_from_the_lines_bend_and_any_leak_alone": {"permittivity": 0.006, "inverse_capacitance_m2_per_F": 0.04}, "electronic_permittivity": 4.43, "inverse_interface_capacitance_m2_per_F": 0.8, "added_oxide_thickness_A": 0.3}, "bulk_crystal": {"method": "The dielectric response of the film's bulk crystal in r²SCAN+rVV10, along the film's normal, at 0 K and in a fixed cell", "program": "our DFT code", "known_error": "Against measurements, the electronic value was 5% too high on average (41 crystals). The static one was a median of 5% off (43), but up to 60% too high where a mode is soft, and over three times too high in rutile.", "warnings": ["Some of these results are doubtful; see the notes after them."], "pressure_at_this_lattice_GPa": -0.9, "static_permittivity": 20.6, "electronic_permittivity": 4.44, "notes_on_the_results": {"warnings": ["The static dielectric tensor may be off by 0.1% because a polar mode is soft. Rerun with .accuracy('high') and without any SCF tolerance, then compare the two tensors."]}}, "structure": {"about": "As relaxed above. The first 90 atoms are the film's.", "cell_in_the_plane_A": [[5.417, 0.0], [0.0, 7.888]], "symbols": "O O Y O Sc Sc O Y O O O O Y O Sc Sc O Y O O O O Y O Sc Sc O Y O O O O Y O Sc Sc O Y O O O O Y O Sc Sc O Y O O O O Y O Sc Sc O Y O O O O Y O Sc Sc O Y O O O O Y O Sc Sc O Y O O O O Y O Sc Sc O Y O O O Ru O O Ru O O Ru O O Ru O O Ru O O Ru O O Ru O O Ru O O Ru O O Ru O O Ru O O Ru O O Ru O O Ru O O Ru O O Ru O O Ru O O Ru O", "positions_A": "3.47 3.80 44.12; 3.47 0.14 44.12; 2.83 5.91 43.45; 0.62 1.97 43.68; 5.29 0.12 43.27; 5.29 3.82 43.27; 4.96 5.91 43.13; 2.69 1.97 43.11; 1.60 4.48 42.17; 1.60 7.35 42.17; 4.43 3.43 41.52; 4.43 0.51 41.52; 0.18 5.91 40.86; 2.01 1.97 40.84; 2.70 0.02 40.49; 2.70 3.92 40.49; 3.41 5.91 40.27; 5.33 1.97 40.08; 1.07 4.48 39.34; 1.07 7.35 39.34; 3.76 3.41 38.73; 3.76 0.52 38.73; 2.62 5.91 38.02; 0.72 1.97 37.94; 0.02 -0.01 37.61; 0.02 3.95 37.61; 4.73 5.91 37.31; 2.84 1.97 37.26; 1.70 4.48 36.52; 1.70 7.34 36.52; 4.41 3.41 35.87; 4.41 0.53 35.87; 0.13 5.91 35.13; 2.03 1.97 35.09; 2.73 -0.01 34.77; 2.73 3.94 34.77; 3.43 5.91 34.45; 5.33 1.97 34.41; 1.05 4.47 33.67; 1.05 7.35 33.67; 3.76 3.41 33.02; 3.76 0.53 33.03; 2.62 5.91 32.28; 0.72 1.97 32.24; 0.02 0.00 31.92; 0.02 3.94 31.92; 4.74 5.91 31.60; 2.83 1.97 31.56; 1.70 4.47 30.82; 1.70 7.35 30.82; 4.41 3.41 30.17; 4.41 0.53 30.18; 0.13 5.91 29.44; 2.03 1.97 29.39; 2.73 0.00 29.08; 2.73 3.94 29.07; 3.43 5.91 28.75; 5.33 1.97 28.71; 1.06 4.48 27.96; 1.06 7.35 27.97; 3.76 3.41 27.33; 3.76 0.53 27.34; 2.62 5.92 26.58; 0.72 1.97 26.53; 0.02 -0.01 26.23; 0.01 3.95 26.23; 4.72 5.92 25.89; 2.84 1.95 25.86; 1.67 4.50 25.09; 1.68 7.35 25.10; 4.38 3.45 24.49; 4.39 0.53 24.53; 0.13 5.92 23.72; 2.05 1.98 23.68; 2.75 7.86 23.35; 2.73 3.95 23.38; 3.46 5.92 22.97; 5.32 2.00 23.07; 1.03 4.45 22.25; 1.13 7.29 22.17; 3.72 3.61 21.55; 3.86 0.63 21.81; 2.42 5.66 20.86; 0.60 1.96 21.00; 5.35 0.03 20.51; 0.04 3.89 20.38; 0.34 5.97 19.82; 2.69 1.93 20.31; 1.87 3.76 19.49; 3.84 0.46 19.21; 1.70 3.08 6.00; 0.34 4.08 6.90; 0.46 2.21 7.75; 1.39 4.86 8.25; 2.98 4.03 9.11; 4.58 3.21 9.96; 1.88 3.21 10.46; 0.28 4.03 11.32; 0.49 2.23 12.17; 1.39 4.86 12.66; 2.99 4.03 13.51; 4.59 3.21 14.36; 1.89 3.21 14.85; 0.29 4.04 15.71; 0.47 2.24 16.56; 1.37 4.90 17.06; 2.97 4.11 17.86; 4.43 3.11 18.84; 5.31 5.71 6.00; 3.95 6.71 6.90; 4.08 4.83 7.75; 5.01 7.49 8.25; 1.18 6.66 9.11; 2.78 5.84 9.96; 0.07 5.84 10.46; 3.89 6.66 11.31; 4.10 4.86 12.16; 5.00 7.49 12.65; 1.18 6.67 13.51; 2.78 5.84 14.37; 0.07 5.85 14.84; 3.89 6.66 15.72; 4.10 4.83 16.53; 5.03 7.46 17.05; 1.22 6.68 17.92; 2.87 5.92 18.69; 3.50 0.45 6.00; 2.15 1.45 6.90; 2.27 7.46 7.75; 3.20 2.23 8.25; 4.79 1.40 9.11; 0.97 0.58 9.96; 3.68 0.58 10.46; 2.09 1.41 11.32; 2.29 7.49 12.17; 3.20 2.23 12.66; 4.79 1.40 13.51; 0.97 0.58 14.36; 3.68 0.58 14.86; 2.08 1.40 15.71; 2.28 7.48 16.56; 3.14 2.22 17.09; 4.80 1.38 17.85; 1.05 0.59 18.81"}, "notes_on_the_results": {"warnings": ["At the interface, 1 O of the film's atoms lost at least half of their bonds within it."]}, "run_times": ["structure search with the learned potential PET-MAD and D3 (144 atoms): 349 s on 16 vCPUs (AMD EPYC).", "r²SCAN+rVV10 relaxation of the stack in our DFT code (144 atoms): 298 s on 32 vCPUs (AMD EPYC).", "r²SCAN+rVV10 gating of the stack with frozen ions in our DFT code (144 atoms): 474 s on 32 vCPUs (AMD EPYC).", "r²SCAN+rVV10 gating of the stack with relaxed ions in our DFT code (144 atoms): 1,287 s on 60 vCPUs (AMD EPYC).", "r²SCAN+rVV10 dielectric response of the bulk crystal in our DFT code (20 atoms): 73 s on 16 vCPUs (AMD EPYC)."]}